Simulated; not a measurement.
{"formula": "CuZn2MnS4", "space_group": "I-42m", "property": "lattice thermal conductivity", "of": {"temperature_K": 600}, "method": {"name": "the phonons' Boltzmann equation with three-phonon, four-phonon and isotope scattering but none by electrons or spins, and wave-like tunnelling between branches, on forces from r²SCAN", "program": "The DFT code, phono3py 4.13 and FourPhonon 1.3, with our own scripts for the force constants", "known_error": "In our tests near 300 K, some in PBEsol, crystals that were too anharmonic for this method or had imaginary modes came out at 0.3 to 4 times the measured value."}, "notes": ["The crystal is taken as perfectly ordered, and any mixing of its elements on one kind of site, as in a solid solution, would usually lower the conductivity, and greatly if their masses differ widely.", "The supercells' electrons are smeared by 0.2 eV, which weakens any anomaly that comes from the Fermi surface.", "Wavevectors q are in the reciprocal axes of the conventional cell.", "The remaining notes are on the crystal's structure and ground state.", "Without a U, r²SCAN can turn an insulating sulfide or selenide with moments into a metal, as r²SCAN did GaV₄S₈ in our tests, though most such metals had no gap in HSE06 either.", "r²SCAN can give a metal moments that are too large, or that the real one lacks, and can choose the wrong order."], "caution": "Some of these results are doubtful; see the notes after them.", "values": {"conductivity_W_per_m_K": null}, "structure": {"cell": {"a": 5.304, "c": 10.976}, "sites": [["Cu", "2a", 0, 0, 0], ["Zn", "4d", 0, 0.5, 0.25], ["Mn", "2b", 0, 0, 0.5], ["S", "8i", 0.2446, 0.2446, 0.1245]], "relaxed_in": "r²SCAN", "starting_structure": "a calculated one from the Alexandria database"}, "ground_state": {"method": "r²SCAN", "program": "dft", "energy_above_hull_meV_per_atom": 37, "magnetic_order": "ferromagnetic"}, "notes_on_the_results": {"notes": ["The conductivity isn't settled, since in displacements as large as thermal motion's at 600 K the cubic forces are 33.4% of the harmonic ones, and we trust force constants of the lattice at rest only up to 30%. Its phonons' widths are on average 4.5% of their frequencies. The fitted force constants give no imaginary phonon.", "The solution itself came to 6.26 W/(m K), as a mean over directions. That and the figures below may be far off, and count as no values. In our tests, crystals that were too anharmonic mostly came out at 0.4 to 0.9 times their measured conductivities, but CuI at 4 times. The force constants were fitted to the forces in 140 randomly displaced supercells, without the long-range forces of Born charges, which need a gap.", "By direction, the solution came to 6.00 W/(m K) in the plane of a and b, and 6.78 along c.", "The forces are those of the ferromagnetic state that was calculated, at 0 K. Heat that the spins carry is left out, and so is their scattering of phonons. That scattering would lower the lattice's part, above all where the spins are disordered. In r²SCAN the crystal has no gap, or one of under 0.1 eV. Heat that electrons carry, which is most of a good metal's, is left out, and so is their scattering of phonons. In our test, InAs, InSb and black phosphorus, whose calculated gaps are under 0.1 eV, came within 13% of their measured conductivities. Cu, TiC and θ-TaN came within 15% of the lattice's part in published calculations that have that scattering, but W was 4 times as high. Al was about 2 to 3.5 times as high as published even without it. TiN, HfN, TaC and NbC, which were checked for their high values, were 4 to 9 times as high as published lattice parts.", "The heat capacity is 2.09 MJ/(m³ K). In displacements as large as classical thermal motion's, the cubic forces are 33% of the harmonic ones. The strongest bonds set that figure, which says little of a loosely held atom. Over all the modes, most of which carry little heat, the phonons' widths are on average 4.5% of their frequencies. Four-phonon collisions make 35% of the scattering of those that carry the heat.", "Half of the heat is carried by phonons below 44 cm⁻¹, and nine tenths below 85, in a spectrum that reaches 338 and whose widest gap runs from 205 to 251. Half is carried by free paths of over 76 nm, in modes that hold 0.79% of the heat capacity. Half is carried by phonons that are faster than 2.6 km/s, and half by those that live longer than 29 ps. These medians follow whichever modes still carry the heat, so more scattering can raise them.", "By frequency, in steps of 20 cm⁻¹ from zero, the shares of the heat are 9, 27, 36, 17, 4, 1 and 3%, with 3% above 140. By branch, counted from the lowest at each wavevector, the first 6 carry 27, 33, 29, 2, 1 and 1%, and the other 18 together 8%.", "These are the 8 modes with the largest shares of the heat on this mesh of 1,210 wavevectors, each with its number of equivalent wavevectors, its frequency, speed and lifetime, and their joint share: branch 3 at q = (1/11, 0, 1/5), ×8, 44 cm⁻¹, 5.1 km/s, 48 ps, 6.0%; branch 3 at q = (1/11, 0, 0), ×4, 27 cm⁻¹, 4.7 km/s, 83 ps, 4.8%; branch 3 at q = (1/11, 1/11, 1/5), ×8, 55 cm⁻¹, 5.2 km/s, 32 ps, 3.6%; branch 3 at q = (1/11, 1/11, 0), ×4, 42 cm⁻¹, 5.0 km/s, 54 ps, 3.1%; branch 3 at q = (0, 0, 1/5), ×2, 31 cm⁻¹, 5.0 km/s, 69 ps, 2.5%; branch 2 at q = (1/11, 0, 0), ×4, 17 cm⁻¹, 3.0 km/s, 100 ps, 2.4%; branch 2 at q = (1/11, 0, 1/5), ×8, 24 cm⁻¹, 2.9 km/s, 60 ps, 2.3%; branch 1 at q = (1/11, 0, 1/5), ×8, 17 cm⁻¹, 2.0 km/s, 81 ps, 1.6%. The modes nearest Γ also stand for the longer waves that the mesh misses, so their shares, and those of the lowest frequencies, depend on the mesh. The four-phonon rates are sampled at random, so the lifetime and share of a mode that is scattered mostly that way can be far off.", "It would be 59% higher without four-phonon scattering, 1% higher with one isotope of each element, and 1% higher by relaxation times. Tunnelling between modes gives 4% of it, or 0.25 W/(m K), which is left out of the shares of the heat above. Our own correction for the longest sound waves, which phono3py's mesh samples poorly, gives 13% of the conductivity. In grains of 100 nm, whose walls scatter every phonon, it is 3.54 W/(m K), or 57% as much. That includes 0.24 W/(m K) of tunnelling, which was calculated again with the walls' scattering added to the modes' widths. Of the heat in those grains, tunnelling aside, half is carried below 55 cm⁻¹ and nine tenths below 120, and the lowest three branches carry 80%. With tunnelling, the conductivity within such a grain is 3.49 W/(m K) along a, 3.49 along b and 3.63 along c. Tunnelling isn't calculated again for the mean values without four-phonon scattering and with one isotope of each element, but is held at 0.25 W/(m K).", "By the fitted force constants, the lowest optical mode at Γ is 91 cm⁻¹, moving the atoms mostly perpendicular to c, with 39% of its kinetic energy on Zn, 38% on Cu and 17% on S; and the lowest mode of the waves that double the cell, at q = (1/2, 1/2, 0), is 62 cm⁻¹, with 45% of its kinetic energy on Zn, 25% on S and 22% on Cu. A mode can be low because its atoms are heavy, so these shares needn't show which atom is held most loosely.", "At 600 K its phonons are strongly damped. Heat then also shifts their frequencies, which is left out, and can change the value by a third or more.", "A separate calculation of its harmonic spectrum, by frozen waves, found no imaginary mode at its own wavevectors.", "The remaining notes are on the crystal's structure and ground state.", "The Mn ions lie on a symmetry axis and, by a rough count from the net moment, may have their d level partly filled. Uniform strains that split it led to no clearly lower state, but no run started from a Jahn–Teller distortion that alternates from ion to ion. So r²SCAN could have missed a gap that needs such a distortion, or an order of the orbitals or charges."]}, "run_times": {"this_property": ["Drawing of randomly displaced supercells: 2 s on 4 vCPUs (Intel Xeon).", "r²SCAN single point, 144 runs (spin-polarised): from 17 s (24 atoms, 40 k-points) to 2.2 min (40 atoms, 24 k-points) on 16 vCPUs, summing to 1.9 h.", "phono3py and FourPhonon, phonon Boltzmann transport with three-phonon scattering and randomly sampled four-phonon processes, after a fit of force constants to given forces (8 atoms, 1,210 three-phonon q-points): 2.7 min on 16 vCPUs (AMD EPYC).", "Together these used 31 vCPU-hours."]}}